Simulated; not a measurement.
{"formula": "CrPt3", "space_group": "Pm-3m", "property": "a structure, formation energy and energy above competing phases from up to four learned potentials", "method": {"name": "a look by learned potentials, starting from the crystal as relaxed in r²SCAN", "program": "UPET 0.3.1; MACE 0.3.16; ASE 3.30", "run_in": "the learned potential PET-OMATPES", "as_run": ["Learned potentials relaxed the crystal again, with its symmetry kept, so the structure and all values here come from their relaxations and not from DFT's. They give no moments and no gap. This is PET-OMATPES's structure."], "in_general": "Up to four learned potentials, and not DFT, relax the crystal, its elements and its likeliest competing phases: PET-MAD 1.6 and PET-OMATPES, which learned r²SCAN, and PET-OMat and MACE-MPA-0, which learned PBE. The first that suits it gives the values. None has dispersion or tells magnetic orders apart. For nine in ten dense, nonmagnetic crystals, volume was within 1% of r²SCAN's, and energy above competing phases within 25 meV per atom. ASE relaxes each structure, and our own scripts compare their energies. A gas is taken as a solid, with a fixed correction to r²SCAN's gas in the potentials that learned that functional.", "caveats": ["In our tests against r²SCAN, PET-OMATPES's formation energies were typically 0.2 eV too low for each Cr (with a scatter of 0.15)."]}, "notes": ["potential | learned from | space group | volume (Å³ per atom) | formation energy (eV per atom) | height above the lowest mixture (meV per atom) | height above the formula's lowest other listed structure (meV per atom)", "In our tests against r²SCAN, PET-OMATPES's formation energies were typically 0.2 eV too low for each Cr (with a scatter of 0.15).", "Fixed settings of the potentials' relaxations of a crystal and its competing phases, unless a run says otherwise: BFGS moves the atoms and the cell together, in steps of up to 0.15 Å, until the forces are under 0.003 eV/Å or ten energies in a row lie within 0.04 meV per atom. It stops after 300 steps, or fewer in a cell of over 20 atoms, and has then settled only if its energy moved by under 2 meV per atom in the last fifth of those steps."], "values": {"volume_in_a_learned_potential_at_its_own_relaxed_structure_in_Å³_per_atom": 14.79, "formation_energy_in_a_learned_potential_at_its_own_relaxed_structures_in_eV_per_atom": -0.407, "energy_above_competing_phases_in_a_learned_potential_at_its_own_relaxed_structures_in_meV_per_atom": -69}, "structure": {"cell": {"a": 3.9}, "sites": [["Cr", "1a", 0, 0, 0], ["Pt", "3c", 0, 0.5, 0.5]], "relaxed_in": "r²SCAN", "starting_structure": "a measured one from the Crystallography Open Database"}, "notes_on_the_results": {"notes": ["Learned potentials relaxed the crystal again, with its symmetry kept, so the structure and all values here come from their relaxations and not from DFT's. They give no moments and no gap. This is PET-OMATPES's structure.", "Relaxed CrPt₃: space group Pm-3m, 4 atoms in the primitive cell, 14.79 Å³ per atom, 17.89 g/cm³", "{\"group\": \"Pm-3m\", \"cell\": {\"a\": 3.896}, \"sites\": [[\"Cr\", \"1a\", 0, 0, 0], [\"Pt\", \"3c\", 0, 0.5, 0.5]]}", "Neighbours: Cr has 12 Pt at 2.76 Å [cuboctahedron]. Pt has 4 Cr at 2.76 Å and 8 Pt at 2.76 Å [cuboctahedron]. The shortest Cr–Cr distance is 3.90 Å.", "PET-OMATPES | r²SCAN | Pm-3m | 14.79 | −0.407 | −69 | −47", "PET-OMat | PBE | Pm-3m | 14.95 | −0.258 | −47 | −40", "MACE-MPA-0 | PBE | Pm-3m | 15.08 | −0.264 | −53 | −56", "Each potential's energies are on its own scale. It relaxed the elements too, and the listed phases that were likeliest to compete: 6 compounds of other formulas and one other structure of this formula. In PET-OMATPES the energy above these competing phases is −69 meV per atom, which is the height above the mixture.", "PET-MAD is left out, since it learned from calculations without spin. Given the above, the following numbers count as no result, and can be far off. PET-MAD gave a volume of 14.36 Å³ per atom, a formation energy of −0.042 eV per atom, a height of 127 meV per atom above the lowest mixture and a height of 56 meV per atom above the formula's lowest other listed structure.", "In PET-OMATPES, the lowest mixture is 60% CrPt₅ (from Alexandria, space group Cmmm) and 40% Cr₃Pt₅ (from Alexandria, space group Cmmm), by atoms. In PET-OMat and MACE-MPA-0, it is 50% CrPt₂ (from our own calculations, space group I4/mmm) and 50% CrPt₅ (from Alexandria, space group Cmmm), by atoms. In PET-MAD, it is 62% CrPt₂ (from our own calculations, space group I4/mmm) and 38% CrPt₈ (structure by analogy, space group I4/mmm), by atoms. In each potential, the formula's lowest other listed structure is CrPt₃ (structure by analogy, space group I4/mmm).", "Relaxing the crystal took 2 steps in PET-OMATPES (from PET-OMat's result), 2 steps in PET-OMat and 3 steps in MACE-MPA-0."]}, "run_times": {"this_calculation": ["The learned potentials MACE-MPA-0, PET-MAD, PET-OMat and PET-OMATPES, relaxation in each, 12 runs: from 14 s (4 atoms) to 28 s (1 atom) on 4 vCPUs, summing to 3.6 min."]}}